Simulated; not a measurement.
{"film": "amorphous Ga–Zn oxide (Ga:Zn = 1:1)", "defect": "an oxygen vacancy", "method": "Plane-wave PAW DFT in VASP 6.6.1, with the potentials In_d, Ga_d_GW, Zn, O and H, at 450 eV, in a periodic amorphous cell of about 72 metal atoms, made self-consistent at the one k-point (¼, ¼, ¼). Each run begins with a rough one in PBEsol, which in a charged cell gives a BRMIX warning, as it starts from neutral atoms. Every run is a single point at a structure that r²SCAN relaxed in our DFT code, in a cell that a learned potential had quenched. A defect's structure is a minimum from a search about one site. It needn't be the lowest there, nor its charge the stable one. The cell has one defect for about 100 O, and a uniform background cancels any charge. Its O are matched to the perfect film's by the least movement, which also names any vacant site, and a distance from the defect is from the nearest of that site and its H. The O K edge is the absorption of X-rays by one O's 1s electron, in the dipole approximation, as the mean of three polarisations. The cell is made self-consistent, without spin, with a whole 1s electron or half of one taken from that O and from the cell, in the meta-GGA r²SCAN or LAK. With that density held, the empty levels are found at four special k-points. A line's energy is its level, plus the cost in total energy of the whole hole in the same functional, plus one constant for each method, which puts crystalline ZnO's highest peak at 537.6 eV, the median of seven published spectra, which span 1.1 eV. Lines are Gaussians, 1 eV wide at half height, and there are no vibrations or excitations of a second electron. Everything is for 528 to 548 eV. The edge is where the cross-section first reaches 0.25 Mb, the mean energy is weighted by it, and a peak is a maximum that stands out by 3% of the highest. An initial-state shift is the depth of r²SCAN's 1s level with no hole, less the mean in the perfect cell. For that, the levels of the half of the atoms that lie furthest from the defect are aligned with the perfect cell's. The O is the hydroxyl's, or at a vacancy the one within 4 Å whose level the vacancy changes most, up or down. It's compared with the O at the same site of the perfect film. A film's spectrum would be the mean over all its O. The initial-state shifts aren't corrected for the charged defect's periodic images or background. In, Ga and Zn count as bonded to O within 2.65, 2.35 and 2.5 Å, and to H within 2.45, 2.2 and 2.25, and H to O within 1.3.", "film's_making": "The film is modelled by 8 cubic, periodic and stoichiometric cells of 162 atoms, with no surface and no hydrogen of their own. A learned potential cooled each from a melt, at 10 K/ps from 1,900 to 700 K, at no pressure. r²SCAN relaxed the cells to zero pressure, though a cube keeps a shear stress of about 1 GPa, and aged them: it put a vacancy (neutral, and +2) or a proton at each O, or a hydride beside each metal atom, relaxed, undid that and relaxed again, and kept any form that was over 0.04 eV lower with no O–O or metal–metal bond. A wider search can still find lower ones. A sputtered or ALD film isn't made so, and its structure may differ.", "known_errors": "At three sites in r²SCAN with a whole hole, a 3×3×3 mesh in place of the four k-points changed the cross-section by 1% on average, and moved the edge and peaks by at most 0.1 eV, though a faint peak can come or go. No larger cell was tried, and no second code has repeated a spectrum.", "lab_check": "Six measured peaks of crystalline β-Ga₂O₃, In₂O₃ and Mg(OH)₂ were compared with our nearest ones. On the scale that we had fixed beforehand, from the highest peaks of ZnO and MgO, r²SCAN's with a whole hole were 1.0 eV off on average, or 30% of the peaks' spacing, which misses our bar of 15%. That matched different peaks of MgO, so after seeing the spectra we set the scale here on ZnO alone. On it the miss is 0.5 eV (15%) with a whole hole in either functional, which is no fresh test. Half a hole does as well on the oxides, but gives no separate first peak in the hydroxide. The heights weren't checked, and we found no measured spectrum of a film like these or of a defect.", "series": "O K edges: oxygen vacancies in amorphous Ga–Zn oxide (Ga:Zn = 1:1)", "cell": {"name": "cell 8, site 161", "atoms_with_no_defect": "Ga36 Zn36 O90", "side_Å": 12.65, "film's_density_g/cm³": 5.17}, "charge": "+2", "metals_about_the_vacant_site_in_the_perfect_film": "Ga3", "atoms_within_4_Å_of_the_defect_or_described_below,_by_their_numbers_in_this_cell,_xyz_in_Å": "the vacant site: 0.00 0.00 0.00; O 87: 1.02 0.85 -0.87; Ga 11: 0.20 -0.65 -1.65; Ga 10: 0.44 1.56 0.85; O 93: -1.25 0.88 1.02; O 110: -1.20 -1.64 -0.82; Ga 3: -2.02 -0.74 0.66; O 154: 1.87 1.58 1.99; O 95: -0.46 0.13 -3.15; O 91: 1.43 -1.96 -2.08; O 103: 3.15 -0.67 0.43; O 122: 0.28 3.26 0.14; Zn 39: 0.59 2.74 -1.71; Zn 68: 3.17 0.90 -0.65; Zn 63: 2.74 -2.18 -0.59; O 144: 0.46 -0.18 3.54; Zn 60: -2.77 2.24 0.59; O 141: -2.27 -2.08 1.92; O 76: -3.69 -0.39 0.05; O 140: -2.79 2.05 -1.38; Zn 48: -1.84 1.46 -2.99; Zn 38: 0.59 -2.02 3.21; O 111: 0.04 -3.42 2.01", "about_this_form": ["The perfect film here is a lower form of the cell, to which the search for this defect led.", "The film doesn't go back once this defect is undone, so its changes include a lasting rearrangement."], "O": "atom 110", "is": "the most changed O within 4 Å", "neighbours_(and_how_many_O_each_metal_has)": "Ga at 1.91 Å (4 O), Ga at 1.92 Å (4 O), Ga at 1.98 Å (4 O)", "from_the_defect_Å": 2.19, "in_the_perfect_film": "Ga at 1.86 Å (4 O), Ga at 1.87 Å (4 O), Zn at 1.99 Å (4 O)", "moved_from_there_Å": 0.91, "initial-state_shift_in_r²SCAN_eV": 1.07, "of_which_the_change_from_the_perfect_film_eV": 0.9, "absorption_in_the_perfect_film": {"cross-section_in_Mb_at_every_0.5_eV_from_528_eV": {"r²SCAN, whole hole": "0.00 0.00 0.00 0.00 0.00 0.00 0.00 0.01 0.06 0.17 0.43 0.77 0.98 1.00 0.97 0.88 0.82 0.89 0.99 0.97 0.97 0.98 0.84 0.74 0.69 0.56 0.44 0.37 0.32 0.30 0.29 0.26 0.24 0.26 0.30 0.34 0.40 0.45 0.48 0.45 0.39", "r²SCAN, half a hole": "0.00 0.00 0.00 0.00 0.00 0.00 0.01 0.03 0.09 0.20 0.38 0.58 0.72 0.79 0.89 0.98 0.91 0.93 0.99 1.02 1.23 1.31 1.13 1.05 0.99 0.82 0.66 0.54 0.44 0.40 0.36 0.30 0.29 0.33 0.36 0.40 0.47 0.54 0.53 0.46 0.43", "LAK, whole hole": "0.00 0.00 0.00 0.00 0.00 0.00 0.00 0.02 0.06 0.20 0.47 0.79 0.96 0.95 0.92 0.84 0.82 0.91 0.96 0.93 0.92 0.92 0.79 0.71 0.68 0.55 0.42 0.35 0.31 0.28 0.28 0.26 0.24 0.26 0.30 0.34 0.40 0.45 0.46 0.42 0.38"}, "peaks_in_eV_(and_Mb)": {"r²SCAN, whole hole": "534.3 (1.00), 537.1 (1.00), 538.3 (0.99), 547.0 (0.48)", "r²SCAN, half a hole": "535.5 (0.98), 538.3 (1.32), 546.7 (0.55)", "LAK, whole hole": "534.1 (0.96), 537.0 (0.96), 546.9 (0.46)"}, "edge_eV": {"r²SCAN, whole hole": 532.68, "r²SCAN, half a hole": 532.65, "LAK, whole hole": 532.63}, "mean_energy_eV": {"r²SCAN, whole hole": 538.79, "r²SCAN, half a hole": 539.2, "LAK, whole hole": 538.76}}, "absorption_with_the_defect": {"cross-section_in_Mb_at_every_0.5_eV_from_528_eV": {"r²SCAN, whole hole": "0.00 0.00 0.00 0.00 0.00 0.00 0.00 0.00 0.02 0.08 0.36 0.90 1.29 1.33 1.07 0.92 0.99 1.08 1.03 0.91 0.86 0.76 0.64 0.57 0.47 0.41 0.39 0.40 0.41 0.38 0.32 0.29 0.28 0.29 0.30 0.31 0.31 0.33 0.35 0.37 0.38", "r²SCAN, half a hole": "0.00 0.00 0.00 0.00 0.00 0.00 0.00 0.01 0.04 0.12 0.32 0.65 0.99 1.04 0.96 1.01 1.17 1.31 1.23 1.16 1.18 1.13 1.01 0.79 0.62 0.59 0.57 0.57 0.54 0.46 0.39 0.36 0.34 0.35 0.35 0.35 0.38 0.39 0.41 0.44 0.43", "LAK, whole hole": "0.00 0.00 0.00 0.00 0.00 0.00 0.00 0.01 0.02 0.10 0.43 0.95 1.26 1.26 1.01 0.93 0.99 1.04 0.97 0.86 0.83 0.74 0.62 0.54 0.45 0.38 0.38 0.39 0.39 0.37 0.33 0.29 0.28 0.28 0.29 0.29 0.30 0.33 0.35 0.37 0.38"}, "peaks_in_eV_(and_Mb)": {"r²SCAN, whole hole": "534.3 (1.35), 536.6 (1.09)", "r²SCAN, half a hole": "534.3 (1.06), 536.5 (1.31)", "LAK, whole hole": "534.2 (1.30), 536.5 (1.04)"}, "edge_eV": {"r²SCAN, whole hole": 532.86, "r²SCAN, half a hole": 532.87, "LAK, whole hole": 532.79}, "mean_energy_eV": {"r²SCAN, whole hole": 538.44, "r²SCAN, half a hole": 538.87, "LAK, whole hole": 538.41}}, "change_from_the_perfect_film_eV": {"edge": {"r²SCAN, whole hole": 0.18, "r²SCAN, half a hole": 0.22, "LAK, whole hole": 0.16}, "mean energy": {"r²SCAN, whole hole": -0.35, "r²SCAN, half a hole": -0.33, "LAK, whole hole": -0.34}}, "run_times": ["r²SCAN ground state, with core levels and field gradients, in VASP, 2 runs (161 to 162 atoms): 462 to 673 s each on 16 vCPUs (AMD EPYC, Intel Xeon).", "r²SCAN single point with a core hole, and its absorption at that density, in VASP, 2 runs (161 to 162 atoms): 1,519 to 1,938 s each on 16 vCPUs (AMD EPYC, Intel Xeon).", "r²SCAN single point with half a core hole, and its absorption at that density, in VASP, 2 runs (161 to 162 atoms): 1,400 to 1,856 s each on 16 vCPUs (AMD EPYC, Intel Xeon).", "LAK single point with a core hole, and its absorption at that density, in VASP, 2 runs (161 to 162 atoms): 1,848 to 2,090 s each on 16 vCPUs (AMD EPYC).", "LAK ground state, with core levels and field gradients, in VASP, 2 runs (161 to 162 atoms): 410 to 608 s each on 16 vCPUs (AMD EPYC, Intel Xeon)."]}